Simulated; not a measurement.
{"formula": "HgCdO2", "space_group": "C2/m", "property": "lattice thermal conductivity", "of": {"temperature_K": 600}, "method": {"name": "the phonons' Boltzmann equation with three-phonon, four-phonon and isotope scattering, and wave-like tunnelling between branches, on forces from r²SCAN", "program": "The DFT code, phono3py 4.13 and FourPhonon 1.3, with our own scripts for the force constants", "known_error": "In our test of r²SCAN near 300 K on 7 crystals with such strongly damped phonons, it was typically a factor of 1.4 from the measured value, and mostly too low."}, "notes": ["The crystal is taken as perfectly ordered, and any mixing of its elements on one kind of site, as in a solid solution, would usually lower the conductivity, and greatly if their masses differ widely.", "The conductivity is a mean over directions, for the perfect lattice as it is at 0 K, whether or not that survives to this temperature.", "The force constants were fitted to the forces in 192 randomly displaced supercells, with Born charges found by perturbation theory with r²SCAN.", "The strongest bonds set the cubic forces' share, which says little of a loosely held atom.", "The carriers' medians are weighted by the heat that each mode carries, and that of the free path needn't be the product of the other two. These medians follow whichever modes still carry the heat, so more scattering can raise them.", "The carriers' speed along a direction is only its part that way, and the figures that name no direction are of the mean.", "Branches are counted from the lowest at each wavevector.", "The phonons' mesh has 3,366 wavevectors, and a listed mode's share of the heat is that of all its equivalent wavevectors together. The modes nearest Γ also stand for the longer waves that the mesh misses, so their shares, and those of the lowest frequencies, depend on the mesh.", "Tunnelling between branches is in the conductivity, and is left out of the shares of the heat and of the medians. Tunnelling isn't calculated again for any figure in grains, with one isotope or without four-phonon scattering.", "The grains' walls are taken to scatter every phonon.", "Wavevectors q are in the reciprocal axes of the conventional cell.", "The values leave out spin–orbit coupling.", "The remaining notes are on the crystal's structure and ground state.", "The gap of an oxide of Zn, Cd, In or tetravalent Sn in r²SCAN is often half the real one."], "caution": "Some of these results are doubtful; see the notes after them.", "structure": {"cell": {"a": 6.043, "b": 3.476, "c": 6.297, "beta": 101.27}, "sites": [["Hg", "2a", 0, 0, 0], ["Cd", "2d", 0, 0.5, 0.5], ["O", "4i", 0.129, 0, 0.3139]], "relaxed_in": "r²SCAN", "starting_structure": "a calculated one from the Materials Project"}, "values": {"conductivity_W_per_m_K": 5.1, "conductivity_by_axis_W_per_m_K": {"a": 3.8, "b": 4.0, "c": 7.0}, "principal_conductivities_W_per_m_K": [3.6, 4.0, 7.7], "isotopically_pure_conductivity_W_per_m_K": 5.1, "conductivity_in_100_nm_grains_W_per_m_K": 3.7, "lattice_thermal_diffusivity_mm2_per_s": 2.1, "isochoric_heat_capacity_MJ_per_m3_K": 2.44, "heat_carriers": {"median_free_path_nm": 25, "median_speed_km_per_s": 2.2, "median_lifetime_ps": 12, "percent_of_heat_capacity_that_carries_half_the_heat": 1.8}, "heat_carriers_along_the_best_direction": {"median_speed_km_per_s": 2.3, "median_lifetime_ps": 13, "percent_of_heat_capacity_that_carries_half_the_heat": 0.6}, "heat_carriers_along_the_worst_direction": {"median_speed_km_per_s": 1.3, "median_lifetime_ps": 11, "percent_of_heat_capacity_that_carries_half_the_heat": 1.4}, "frequency_below_which_heat_is_carried_cm-1": {"50%": 40, "90%": 116}, "percent_of_heat_by_frequency_cm-1": {"0 to 20": 24, "20 to 40": 26, "40 to 60": 20, "60 to 80": 11, "80 to 100": 6, "100 to 120": 4, "120 to 140": 3, "140 to 160": 1, "160 to 180": 1, "over 180": 5}, "percent_of_heat_by_branch": {"1": 32, "2": 27, "3": 20, "4": 5, "5": 8, "6": 2, "7 to 12": 5}, "modes_that_carry_the_most_heat": [{"branch": 1, "at": "q = (1/11, 1/17, 0)", "equivalent_wavevectors": 4, "frequency_cm-1": 9, "speed_km_per_s": 3.7, "lifetime_ps": 70, "percent_of_heat": 2.4}, {"branch": 1, "at": "q = (2/11, 1/17, −1/9)", "equivalent_wavevectors": 4, "frequency_cm-1": 15, "speed_km_per_s": 4.1, "lifetime_ps": 53, "percent_of_heat": 1.8}, {"branch": 1, "at": "q = (2/11, 0, −1/9)", "equivalent_wavevectors": 2, "frequency_cm-1": 14, "speed_km_per_s": 4.5, "lifetime_ps": 68, "percent_of_heat": 1.4}, {"branch": 1, "at": "q = (1/11, 0, 0)", "equivalent_wavevectors": 2, "frequency_cm-1": 8, "speed_km_per_s": 3.9, "lifetime_ps": 74, "percent_of_heat": 1.4}, {"branch": 3, "at": "q = (0, 1/17, 0)", "equivalent_wavevectors": 2, "frequency_cm-1": 19, "speed_km_per_s": 3.2, "lifetime_ps": 88, "percent_of_heat": 1.4}, {"branch": 3, "at": "q = (1/11, 0, −1/9)", "equivalent_wavevectors": 2, "frequency_cm-1": 24, "speed_km_per_s": 5.0, "lifetime_ps": 36, "percent_of_heat": 1.3}, {"branch": 3, "at": "q = (1/11, 0, 0)", "equivalent_wavevectors": 2, "frequency_cm-1": 19, "speed_km_per_s": 3.8, "lifetime_ps": 56, "percent_of_heat": 1.1}, {"branch": 1, "at": "q = (2/11, 1/17, 0)", "equivalent_wavevectors": 4, "frequency_cm-1": 16, "speed_km_per_s": 3.6, "lifetime_ps": 42, "percent_of_heat": 1.0}], "heat_capacity_weighted_anharmonic_linewidth_percent_of_frequency": 6.9, "cubic_forces_at_classical_thermal_displacements_percent_of_harmonic": 27, "four_phonon_percent_of_heat_carrying_phonons_scattering": 14, "tunnelling_percent_of_conductivity": 4}, "ground_state": {"method": "r²SCAN", "program": "dft", "energy_above_hull_meV_per_atom": 0, "magnetic_order": "none"}, "notes_on_the_results": {"notes": ["The direction of the lowest principal value lies 12° from a.", "The conductivity would be 18% higher without four-phonon scattering, and 3% lower in the relaxation-time approximation.", "Our own correction for the longest sound waves, which phono3py's mesh samples poorly, gives 7% of the conductivity.", "At 600 K its phonons are strongly damped. Heat then also shifts their frequencies, which is left out, and can change the value by a third or more.", "In its harmonic spectrum, by frozen waves, a mode at Γ or on the zone's boundary is too soft, beside the calculation's noise, to be sure of its frequency or that it's real."]}, "run_times": {"this_property": ["Drawing of randomly displaced supercells: 1 s on 4 vCPUs (AMD EPYC).", "r²SCAN single point, 16 runs (32 atoms): from 8 s (18 k-points) to 27 s (24 k-points) on 16 vCPUs, summing to 4.6 min.", "r²SCAN single point, 180 runs: from 8 s (16 atoms, 3×3×3 k-mesh) to 68 s (32 atoms, 12 k-points) on 4 vCPUs, summing to 60 min.", "r²SCAN DFPT permittivity and Born charges with their ground state (4 atoms, 324 k-points, 400-point k-mesh for the field's response in a reduced basis): 1.9 min on 16 vCPUs (AMD EPYC).", "phono3py and FourPhonon, phonon Boltzmann transport with three-phonon scattering and randomly sampled four-phonon processes, after a fit of force constants to given forces (4 atoms, 3,366 three-phonon q-points): 5.0 min on 16 vCPUs (AMD EPYC).", "Together these used 7.0 vCPU-hours."]}}